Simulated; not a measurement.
{"formula": "TaNb2Au2", "space_group": "I4/mmm", "property": "Bader charges", "method": {"name": "r²SCAN, with Bader's analysis of the density", "program": "our DFT code", "known_error": "In our tests on over 100 crystals, our DFT code's and VASP's mean charges of an element differed by 0.01 e in the median, and by about 0.3 e at most, in perchlorates, where our DFT code's match a calculation with all the electrons."}, "notes": ["A Bader charge is not an oxidation state: in a salt it's usually smaller, and in an alloy it also counts how the atoms share the space.", "Our own script averages the atoms' charges, and gives any maximum of the density on a bond between two like atoms of a non-metal or metalloid to those atoms.", "Electrons between the atoms, as in an electride, count as an atom's unless the density has a maximum there.", "The values leave out spin–orbit coupling."], "structure": {"cell": {"a": 3.395, "c": 15.317}, "sites": [["Ta", "2a", 0, 0, 0], ["Nb", "4e", 0, 0, 0.3993], ["Au", "4e", 0, 0, 0.1994]], "relaxed_in": "r²SCAN", "starting_structure": "a calculated one from the Open Quantum Materials Database"}, "values": {"mean_charges_e": {"Ta": 0.12, "Nb": 0.74, "Au": -0.8}, "mean_basin_volumes_Å3": {"Ta": 17.7, "Nb": 15.5, "Au": 19.8}}, "ground_state": {"method": "r²SCAN", "program": "our DFT code", "energy_above_hull_meV_per_atom": 5, "magnetic_order": "none"}, "run_times": {"this_property": ["Our DFT code, r²SCAN single point with Bader charges (5 atoms, 1,125 k-points): 17 s on 4 vCPUs (AMD EPYC)."]}}